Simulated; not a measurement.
{"formula": "BaSe2", "space_group": "Cm", "property": "electric field gradients and quadrupole couplings", "method": {"name": "r²SCAN+rVV10", "program": "dft", "known_error": "In our tests on 74 crystals, 83 quadrupole couplings of various elements lay typically 10% from the measured ones, and within 25% four times in five, though small ones can be far off."}, "notes": ["The gradients are for atoms at rest. Vzz is the tensor's principal value of largest size. A coupling is the size of eQVzz/h, for the isotope's tabulated quadrupole moment Q (Stone, IAEA, INDC(NDS)-0833, 2021). A site's number counts its element's sites in the structure's order.", "The remaining notes are on the crystal's structure and ground state.", "The gap in r²SCAN+rVV10 is typically 20 to 30% too narrow, by our tests."], "values": {"sites": {"Ba1": {"Vzz_1e21_V_per_m2": 6.24, "asymmetry": 0.51, "Vzz_axis": "at 69° to its shortest bond (to Se)", "isotope": "137Ba", "quadrupole_coupling_size_MHz": 35.6, "highest_NQR_line_MHz": 18.6}, "Ba2": {"Vzz_1e21_V_per_m2": 3.51, "asymmetry": 0.66, "Vzz_axis": "along b", "isotope": "137Ba", "quadrupole_coupling_size_MHz": 20.0, "highest_NQR_line_MHz": 10.7}, "Se1": {"Vzz_1e21_V_per_m2": 51.0, "asymmetry": 0.09}, "Se2": {"Vzz_1e21_V_per_m2": 56.8, "asymmetry": 0.01}, "Se3": {"Vzz_1e21_V_per_m2": 54.8, "asymmetry": 0.21}, "Se4": {"Vzz_1e21_V_per_m2": 61.3, "asymmetry": 0.06}}}, "structure": {"cell": {"a": 10.254, "b": 4.989, "c": 8.947, "beta": 110.71}, "sites": [["Ba", "2a", 0, 0, 0], ["Ba", "2a", 0.3301, 0, 0.4457], ["Se", "2a", -0.0054, 0, 0.3878], ["Se", "2a", 0.3116, 0, 0.7959], ["Se", "2a", 0.5499, 0, 0.805], ["Se", "2a", 0.7694, 0, 0.1655]], "relaxed_in": "r²SCAN+rVV10", "starting_structure": "a calculated one from the Alexandria database"}, "ground_state": {"method": "r²SCAN+rVV10", "program": "dft", "energy_above_hull_meV_per_atom": 145, "magnetic_order": "none"}, "notes_on_the_results": {"notes": ["The remaining notes are on the crystal's structure and ground state.", "Another structure of this formula, a measured one (COD 7221479) in space group C2/c, lies 135 meV per atom below the crystal."]}, "run_times": {"this_property": ["r²SCAN+rVV10 single point with electric field gradients (6 atoms, 192 k-points): 49 s on 4 vCPUs (Intel Xeon)."]}}